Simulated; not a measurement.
{"film": "amorphous SiO₂", "guest": "Zn", "charge": "0", "method": "Plane-wave PAW DFT in our DFT code, at Γ, in fixed periodic cells with one added atom of the guest. Many starts were proposed by a learned potential, and r²SCAN found every structure here, with a cutoff of 330 eV, coarse grids and a held total spin. Energies are single points at those structures, with a free spin and the program's search for lower electronic states, in r²SCAN, r²SCAN+rVV10 and PBEsol at 570 eV, and in HSE06 and DD-PBE0 at 510 eV. (The cutoffs are smooth, and the program's warnings quote their upper ends, 10% higher.) Another method may prefer another site, spin or path than r²SCAN's. DD-PBE0 is PBE0 with 1/ε∞ of exact exchange, here 0.47. A full shell with a wide gap was tested for a magnetic state only in r²SCAN. There is no spin–orbit coupling, and no thermal or zero-point term. A cell's highest filled and lowest empty Kohn–Sham levels are given where they lie at the guest, shifted for its images, which can put them outside the gap.", "cells": "The film is modelled by 6 periodic cells, with no surface, which were chosen from 12 for a low energy, a wide gap and few dangling bonds. First the learned potential PET-MAD-S 1.6 quenched them from the melt at a median rate of about 80 K/ps, with springs to keep hot anions from pairing. r²SCAN, in an earlier build of our DFT code, then aged each by keeping whichever of over 100 local disturbances lowered it, and r²SCAN+rVV10 relaxed it to zero stress. This record uses 4 of them.", "check_against_measurements": "This film and charge haven't been checked. In the method's main check, which it missed, singly charged ions' barriers in SiO₂ and As₂Se₃ were about a quarter too low. Six looser comparisons were from 56% too low to 31% too high, and four disputed or doubtful measurements were missed by factors of 2 to 9.", "known_errors": "Cells' barriers scatter by a median 21% of their mean. A missed chain leaves a barrier too high, and a missed site too low. Searched twice as hard from another seed, 11 barriers under 2.8 eV moved by a mean of 7% (37% at worst). Higher ones are usually too high: 11 moved by a mean of 12% (39% at worst), mostly downwards. The RPA, at r²SCAN's structures, differed from 113 full shells' barriers by a mean of 4%, and VASP's r²SCAN from 14 barriers by 1%. In cells four times as large, 9 barriers at charge +1 moved by a mean of 1.4%, and 3 other saddles weren't found again. Real films have rarer and deeper traps, and other defects, than a few small cells do.", "film_alone": {"atoms_in_a_cell": {"O": 72, "Si": 36}, "density_g_per_cm3": 2.24, "r²SCAN_permittivity_at_Γ_as_a_median_of_three_cells": {"static": 3.82, "optical": 2.14}, "gap_at_Γ_eV": {"r²SCAN": 6.39, "r²SCAN+rVV10": 6.27, "PBEsol": 5.66, "HSE06": 7.5, "DD-PBE0": 10.58}}, "definitions": "A cell's barrier is the highest top on the lowest chain of hops found that takes the guest from its lowest site to a site at least 10 Å away, and counts from the lowest site. The search, in r²SCAN, pulled the guest from the low sites in many directions, ran elastic bands between some of them, converged the saddles that mattered, and relaxed to both sides of each. The other methods were run only at the first site and r²SCAN's one or two highest tops, so they can miss their own highest. It's that atom's own barrier, with no field and no other defect. The charge is the whole cell's, and the barrier has no correction for its images. The film's strain energy is that of its atoms as they stand, with the guest taken away, over the untouched film. Its lasting change compares the last site with the first, each emptied and relaxed. Two of the film's atoms count as bonded up to 0.33 Å over their covalent radii's sum, unless both are Si, Ge, B or P and they share two or more N, O or C neighbours. A bond is listed as broken or made only if their distance also changes by over 0.5 Å, and a metal's contacts with metals, Si or Ge aren't listed.", "this_charge's_mean_energy_over_the_stablest_at_mid-gap_eV": {"r²SCAN": 0.0, "HSE06": 0.0}, "mean_barrier_eV": {"r²SCAN": 1.07, "r²SCAN+rVV10": 1.03, "PBEsol": 0.88, "HSE06": 1.22, "DD-PBE0": 1.23}, "methods_spread_percent_of_r²SCAN's": 33, "methods_agree_on_the_cells'_order": false, "rates": {"about": "log₁₀ of the rate a second of such a move, from each method's mean barrier, with an assumed prefactor of 10¹³ a second, no field, and the film and the charge unchanged. An error of 0.2 eV is 1.5 powers of ten at 400 °C.", "100 °C": {"r²SCAN": -1.5, "r²SCAN+rVV10": -0.9, "PBEsol": 1.1, "HSE06": -3.5, "DD-PBE0": -3.6, "r²SCAN's_slowest_and_fastest_cells": [-5.6, 6.7]}, "400 °C": {"r²SCAN": 5.0, "r²SCAN+rVV10": 5.3, "PBEsol": 6.4, "HSE06": 3.9, "DD-PBE0": 3.8, "r²SCAN's_slowest_and_fastest_cells": [2.7, 9.5]}}, "by_cell": {"cell 1": {"search": "163 pulls and 7 bands met 36 sites and 7 converged saddles, in 4,010 force calls, of which the last 3,560 gained little or nothing.", "barrier_eV": {"r²SCAN": 1.21, "r²SCAN+rVV10": 1.17, "PBEsol": 0.96, "HSE06": 1.38, "DD-PBE0": 1.44}, "r²SCAN": {"lowest_site": {"film's_bonds_changed": "none", "neighbours_Å": "none (the nearest is O at 3.06)", "guest's_Bader_charge_e": 0.09, "cell's_moment_μB": 0, "highest_filled_level": {"over_the_film's_valence_edge_eV": 2.66, "share_on_the_guest": 0.8}, "film's_strain_energy_eV": 0.01, "atoms_within_3.6_Å_of_the_guest_xyz": "O 2.16 2.12 -0.46; O -2.80 -0.52 -1.31; O 2.04 1.62 2.04; O 0.14 -2.71 2.02; O 0.14 -3.54 -0.47"}, "highest_top": {"distance_from_the_lowest_site_Å": 5.8, "film's_bonds_changed_since_then": "none", "neighbours_Å": "none (the nearest is O at 2.58)", "guest's_Bader_charge_e": 0.14, "cell's_moment_μB": 0, "highest_filled_level": {"over_the_film's_valence_edge_eV": 3.17, "share_on_the_guest": 0.66}, "film's_strain_energy_eV": 0.47, "atoms_within_3.6_Å_of_the_guest_xyz": "O 0.28 2.08 -1.50; O -0.82 -0.23 -2.47; O 0.19 -1.77 2.17; O 0.08 -2.96 -0.27; Si -0.63 -2.71 1.15; Si -0.62 1.37 -2.64; O 1.22 0.82 2.69; O 0.75 2.84 0.99; Si 1.37 -0.78 2.68; O -2.13 -2.09 0.95; Si 0.37 2.16 2.40; O -1.21 1.71 2.55; O 2.65 -1.05 1.74; Si 0.21 3.32 -0.45"}, "hops": [{"top_eV": 0.61, "neighbours_at_the_top_Å": "none (the nearest is O at 2.79)", "next_site_eV": 0.46, "neighbours_there_Å": "none (the nearest is O at 2.75)", "guest_moves_Å": 5.1, "film's_largest_move_Å": 0.3}, {"top_eV": 1.21, "neighbours_at_the_top_Å": "none (the nearest is O at 2.58)", "next_site_eV": 0.28, "neighbours_there_Å": "none (the nearest is O at 2.79)", "guest_moves_Å": 5.0, "film's_largest_move_Å": 0.4}, {"top_eV": 0.56, "neighbours_at_the_top_Å": "none (the nearest is O at 2.64)", "next_site_eV": 0.0, "neighbours_there_Å": "none (the nearest is O at 3.06)", "guest_moves_Å": 5.8, "film's_largest_move_Å": 0.2}], "film's_bonds_changed_at_the_end": "none", "lasting_change_in_the_film_eV": 0.0}}, "cell 2": {"search": "125 pulls and 6 bands met 38 sites and 5 converged saddles, in 2,745 force calls, until nothing was left to try.", "barrier_eV": {"r²SCAN": 1.38, "r²SCAN+rVV10": 1.33, "PBEsol": 1.16, "HSE06": 1.55, "DD-PBE0": 1.52}, "r²SCAN": {"lowest_site": {"film's_bonds_changed": "none", "neighbours_Å": "none (the nearest is O at 3.56)", "guest's_Bader_charge_e": 0.07, "cell's_moment_μB": 0, "highest_filled_level": {"over_the_film's_valence_edge_eV": 2.2, "share_on_the_guest": 0.86}, "film's_strain_energy_eV": 0.0, "atoms_within_3.6_Å_of_the_guest_xyz": "O -1.36 3.28 -0.29"}, "highest_top": {"distance_from_the_lowest_site_Å": 3.9, "film's_bonds_changed_since_then": "none", "neighbours_Å": "none (the nearest is O at 2.52)", "guest's_Bader_charge_e": 0.14, "cell's_moment_μB": 0, "highest_filled_level": {"over_the_film's_valence_edge_eV": 3.42, "share_on_the_guest": 0.66}, "film's_strain_energy_eV": 0.44, "atoms_within_3.6_Å_of_the_guest_xyz": "O 0.73 -2.40 0.18; O 2.47 -0.47 0.11; O -2.46 0.79 0.01; Si -1.76 2.25 -0.20; O -0.78 2.74 0.98; O -0.97 2.41 -1.62; Si 2.32 -2.09 -0.05; O 2.50 2.12 -0.77; Si 3.24 0.94 0.09; O -1.69 -2.94 -0.88; Si -0.40 -3.52 -0.11"}, "hops": [{"top_eV": 1.38, "neighbours_at_the_top_Å": "none (the nearest is O at 2.52)", "next_site_eV": 0.42, "neighbours_there_Å": "none (the nearest is O at 2.69)", "guest_moves_Å": 6.2, "film's_largest_move_Å": 0.4}, {"top_eV": 0.67, "neighbours_at_the_top_Å": "none (the nearest is O at 2.62)", "next_site_eV": 0.0, "neighbours_there_Å": "none (the nearest is O at 3.56)", "guest_moves_Å": 5.4, "film's_largest_move_Å": 0.4}], "film's_bonds_changed_at_the_end": "none", "lasting_change_in_the_film_eV": 0.0}}, "cell 3": {"search": "48 pulls and 0 bands met 35 sites and 6 converged saddles, in 1,505 force calls, until nothing was left to try.", "barrier_eV": {"r²SCAN": 1.22, "r²SCAN+rVV10": 1.2, "PBEsol": 1.01, "HSE06": 1.33, "DD-PBE0": 1.38}, "r²SCAN": {"lowest_site": {"film's_bonds_changed": "none", "neighbours_Å": "none (the nearest is O at 3.26)", "guest's_Bader_charge_e": 0.09, "cell's_moment_μB": 0, "highest_filled_level": {"over_the_film's_valence_edge_eV": 2.47, "share_on_the_guest": 0.82}, "film's_strain_energy_eV": 0.01, "atoms_within_3.6_Å_of_the_guest_xyz": "O -1.37 1.06 -2.76; O 2.41 2.06 -0.96; O 1.14 -0.47 3.16; O -1.95 -0.14 2.81; O 2.73 -1.73 1.58"}, "highest_top": {"distance_from_the_lowest_site_Å": 2.8, "film's_bonds_changed_since_then": "none", "neighbours_Å": "none (the nearest is O at 2.48)", "guest's_Bader_charge_e": 0.13, "cell's_moment_μB": 0, "highest_filled_level": {"over_the_film's_valence_edge_eV": 3.4, "share_on_the_guest": 0.68}, "film's_strain_energy_eV": 0.39, "atoms_within_3.6_Å_of_the_guest_xyz": "O -1.15 0.56 2.13; O 0.32 -2.01 -1.74; O 1.63 0.54 -2.11; O -0.53 2.68 0.76; Si 1.02 -0.86 -2.63; O -0.73 -2.13 2.11; Si -0.79 -0.78 2.97; Si -0.89 2.17 2.22; O 0.64 2.94 -1.49; O 0.77 -3.48 0.29"}, "hops": [{"top_eV": 1.22, "neighbours_at_the_top_Å": "none (the nearest is O at 2.48)", "next_site_eV": 0.09, "neighbours_there_Å": "none (the nearest is O at 3.05)", "guest_moves_Å": 6.0, "film's_largest_move_Å": 0.1}, {"top_eV": 0.4, "neighbours_at_the_top_Å": "none (the nearest is O at 2.69)", "next_site_eV": 0.25, "neighbours_there_Å": "none (the nearest is O at 2.97)", "guest_moves_Å": 6.7, "film's_largest_move_Å": 0.2, "lesser_sites_passed": 1}, {"top_eV": 1.04, "neighbours_at_the_top_Å": "none (the nearest is O at 2.51)", "next_site_eV": 0.21, "neighbours_there_Å": "none (the nearest is O at 2.93)", "guest_moves_Å": 4.9, "film's_largest_move_Å": 0.2}], "film's_bonds_changed_at_the_end": "none", "lasting_change_in_the_film_eV": 0.0}}, "cell 4": {"search": "74 pulls and 1 bands met 29 sites and 3 converged saddles, in 1,940 force calls, until nothing was left to try.", "barrier_eV": {"r²SCAN": 0.47, "r²SCAN+rVV10": 0.42, "PBEsol": 0.4, "HSE06": 0.62, "DD-PBE0": 0.59}, "r²SCAN": {"lowest_site": {"film's_bonds_changed": "none", "neighbours_Å": "none (the nearest is O at 3.63)", "guest's_Bader_charge_e": 0.06, "cell's_moment_μB": 0, "highest_filled_level": {"over_the_film's_valence_edge_eV": 2.31, "share_on_the_guest": 0.88}, "film's_strain_energy_eV": 0.0, "atoms_within_3.6_Å_of_the_guest_xyz": ""}, "highest_top": {"distance_from_the_lowest_site_Å": 9.3, "film's_bonds_changed_since_then": "none", "neighbours_Å": "none (the nearest is O at 2.73)", "guest's_Bader_charge_e": 0.11, "cell's_moment_μB": 0, "highest_filled_level": {"over_the_film's_valence_edge_eV": 2.95, "share_on_the_guest": 0.75}, "film's_strain_energy_eV": 0.09, "atoms_within_3.6_Å_of_the_guest_xyz": "O 1.94 -0.99 -1.65; O -2.41 0.17 1.45; O -1.43 2.53 0.87; O 2.92 0.86 0.26; Si 3.18 -0.20 -0.96; O -2.36 -2.27 0.63; Si -2.78 1.65 0.96; Si -2.55 -1.36 1.94; O -2.34 -1.72 -2.02"}, "hops": [{"top_eV": 0.26, "neighbours_at_the_top_Å": "none (the nearest is O at 2.70)", "next_site_eV": 0.12, "neighbours_there_Å": "none (the nearest is O at 2.99)", "guest_moves_Å": 6.5, "film's_largest_move_Å": 0.2, "lesser_sites_passed": 1}, {"top_eV": 0.47, "neighbours_at_the_top_Å": "none (the nearest is O at 2.73)", "next_site_eV": 0.0, "neighbours_there_Å": "none (the nearest is O at 3.63)", "guest_moves_Å": 8.8, "film's_largest_move_Å": 0.2}], "film's_bonds_changed_at_the_end": "none", "lasting_change_in_the_film_eV": 0.0}}}, "run_times": ["further relaxations at one charge, in r²SCAN at the searches' cutoff, in our DFT code, 4 runs (109 atoms): 726 to 1,027 s each on 8 vCPUs (AMD EPYC).", "a stretch of the search for hops, in r²SCAN at the searches' cutoff, in our DFT code, 5 runs (109 atoms): 2,023 to 7,284 s each on 8 vCPUs (AMD EPYC).", "single points in r²SCAN, with the search for lower states, in our DFT code, 8 runs (108 to 109 atoms): 73 to 422 s each on 8 vCPUs (AMD EPYC, Intel Xeon).", "single points in r²SCAN, then r²SCAN+rVV10, then PBEsol, with the search for lower states, in our DFT code, 9 runs (109 atoms): 72 to 119 s each on 8 vCPUs (AMD EPYC).", "single points in HSE06, then DD-PBE0, with the search for lower states, in our DFT code, 9 runs (109 atoms): 13 to 27 s each on one H200.", "relaxations of the film with the guest taken out, in r²SCAN at the searches' cutoff, in our DFT code, 4 runs (108 atoms): 40 to 95 s each on 4 vCPUs (AMD EPYC)."]}